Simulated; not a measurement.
{"formula": "HfNb2Ru5B2", "space_group": "Cmmm", "property": "relaxed structure and formation energy", "method": {"name": "r²SCAN", "program": "dft", "known_error": "On alloys and other crystals with few anions or none in our tests, it missed measured formation enthalpies by 0.05 eV per atom and volumes by 1.5% on average. Its competing phases and elements may have used any of our builds. Put on one zero, their energies agreed within 0.13 meV per atom in nine of ten, but about one magnetic run in fifty ended in another state."}, "notes": ["A learned potential took the relaxation's first steps, and DFT finished it. No distortion of lower symmetry was looked for, except any that an order of spins or orbitals brings, so the crystal may be unstable against one.", "The values with spin–orbit coupling rest on a further run, with no atom moved. All the others leave it out.", "The hull is built from a list of measured and predicted phases of these elements, in the same method. Most of those were relaxed by a learned potential and then loosely by DFT, which in a few left the potential's cell as it was.", "In our tests the cohesive energies of 22 transition metals missed by 0.4 eV per atom on average, and a compound carries its elements' errors in proportion.", "The states at the Fermi level are averaged over about 0.1 eV.", "A label such as Nb1 counts that element's sites, in the structure's order.", "Our list of phases has no other structure of this formula, so none was compared."], "values": {"formation_energy_eV_per_atom": -0.623, "energy_above_hull_meV_per_atom": 0, "cohesive_energy_eV_per_atom": 6.93, "band_gap_eV": 0.0, "states_at_fermi_level_per_eV_per_atom": 0.23, "unenhanced_sommerfeld_coefficient_mJ_per_K2_per_mol_of_atoms": 0.54, "density_g_per_cm3": 10.99, "volume_Å3_per_atom": 13.47, "magnetic_order": "none", "formation_energy_with_spin_orbit_eV_per_atom": -0.623, "band_gap_with_spin_orbit_eV": 0.0, "states_at_fermi_level_with_spin_orbit_per_eV_per_atom": 0.23, "dimensions_of_bonding": 3, "is_polar": false, "nearest_neighbours_Å": {"Ru–B": 2.19, "Nb–Ru": 2.64, "Nb–B": 2.69, "Hf–B": 2.7}, "neighbours": {"Hf": "3 B (1 at 2.70 and 2 at 2.84 Å), 10 Ru (2 at 2.79, 4 at 2.88 and 4 at 2.97 Å), 2 Hf at 3.05 Å and 2 Nb at 3.47 Å", "Nb1": "8 Ru at 2.64 Å, 4 Nb (2 at 3.05 and 2 at 3.47 Å) and 2 Hf at 3.47 Å", "Nb2": "3 B (1 at 2.69 and 2 at 2.84 Å), 10 Ru (2 at 2.79, 4 at 2.83 and 4 at 2.93 Å) and 4 Nb (2 at 3.05 and 2 at 3.47 Å)", "Ru1": "4 B at 2.22 Å, 6 Ru (4 at 2.71 and 2 at 3.05 Å) and 4 Nb at 2.79 Å", "Ru2": "4 B at 2.22 Å, 6 Ru (4 at 2.75 and 2 at 3.05 Å) and 4 Hf at 2.79 Å", "Ru3 and Ru4": "2 B at 2.19 to 2.20 Å (88° apart), 4 Nb at 2.64 to 2.93 Å, 6 Ru at 2.71 to 3.09 Å and 2 Hf at 2.88 to 2.97 Å", "B1": "6 Ru (4 at 2.19 and 2 at 2.22 Å), 1 Hf at 2.70 Å and 2 Nb at 2.84 Å", "B2": "6 Ru (4 at 2.20 and 2 at 2.22 Å), 1 Nb at 2.69 Å and 2 Hf at 2.84 Å"}, "lowest_mixture_of_other_formulas": [{"formula": "Hf3Nb3Ru10B4", "space_group": "Amm2", "share_of_atoms": 0.667, "formation_energy_eV_per_atom": -0.67, "structure_is_by_analogy": true}, {"formula": "Nb3Ru5B2", "space_group": "P4/mbm", "share_of_atoms": 0.333, "formation_energy_eV_per_atom": -0.517, "structure_is_from": "the Materials Project"}], "energy_above_that_mixture_meV_per_atom": -4}, "structure": {"cell": {"a": 13.291, "b": 13.288, "c": 3.051}, "sites": [["Hf", "4g", 0.1757, 0, 0], ["Nb", "4e", 0.25, 0.25, 0], ["Nb", "4i", 0, 0.3241, 0], ["Ru", "2c", 0.5, 0, 0.5], ["Ru", "2d", 0, 0, 0.5], ["Ru", "8q", 0.1046, 0.1785, 0.5], ["Ru", "8q", 0.1745, 0.3938, 0.5], ["B", "4g", 0.3785, 0, 0], ["B", "4i", 0, 0.1215, 0]], "relaxed_in": "r²SCAN", "before_relaxation": {"source": "a guess, made by putting other elements into another crystal's structure, and relaxing or resizing it with learned potentials", "space_group": "Cmmm", "cell": {"a": 13.306, "b": 13.318, "c": 3.047}, "sites": [["Hf", "4g", 0.1762, 0, 0], ["Nb", "4e", 0.25, 0.25, 0], ["Nb", "4i", 0, 0.3237, 0], ["Ru", "2c", 0.5, 0, 0.5], ["Ru", "2d", 0, 0, 0.5], ["Ru", "8q", 0.105, 0.1785, 0.5], ["Ru", "8q", 0.1744, 0.3936, 0.5], ["B", "4g", 0.3796, 0, 0], ["B", "4i", 0, 0.1218, 0]]}}, "notes_on_the_results": {"notes": ["The formation energy is relative to hcp Hf, bcc Nb, hcp Ru and α-rhombohedral B.", "The relaxed crystal is itself among the listed phases, one built by analogy with a form of ScNb₂Ru₅B₂.", "No lower state came from starting with parallel or opposed spins.", "Its electrons could fill whole bands, but these overlap the next by at least 1.05 eV."]}, "run_times": {"relaxation_and_ground_state": ["The learned potential PET-MAD, first guess at the structure, which DFT may not use (20 atoms): 10 s on 4 vCPUs (Intel Xeon).", "r²SCAN single point, 4 runs (20 atoms): from 16 s (112 k-points, light settings) to 80 s (32 k-points, spin-polarised) on 4 vCPUs, summing to 2.5 min.", "r²SCAN single point, 9 runs: from 9 s (20 atoms, 112 k-points, spin-polarised, light settings) to 38 s (40 atoms, 56 k-points, spin-polarised, light settings) on 16 vCPUs (AMD EPYC), summing to 3.1 min.", "r²SCAN relaxation (20 atoms, 128 k-points, 5 steps): 15 s on 16 vCPUs (AMD EPYC).", "r²SCAN single point with band energies (20 atoms, 162 k-points, bands at 139 k-points): 27 s on 16 vCPUs (AMD EPYC).", "r²SCAN single point with density of states (20 atoms, 90 k-points, 720-point k-mesh for the density of states): 20 s on 16 vCPUs (AMD EPYC).", "r²SCAN+SOC single point with density of states (20 atoms, 90 k-points, 720-point k-mesh for the density of states): 89 s on 16 vCPUs (AMD EPYC).", "Together these used 1.7 vCPU-hours."]}}